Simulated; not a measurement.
{"formula": "C14H10N6S4Zn", "space_group": "P2_12_12", "property": "point defect", "of": {"defect": "S vacancy", "site": ["S", "4c", 0.2468, 0.5581, 0.206]}, "method": {"name": "HSE06 supercell at one k-point, with the atoms held where r²SCAN+rVV10 left them after a search in PBEsol, and corrected for its size", "program": "VASP 6.6.1, with our DFT code for the band gap and the permittivities, and pydefect 0.10.1 for the correction", "known_error": "Seven anion vacancies' levels were 0.5 eV from measured ones on average."}, "notes": ["VASP then ran HSE06 on one of the defect's structures and on the perfect cell, with the atoms held. Those are the states that were stable in r²SCAN or might become so, and the hybrid hasn't tested any other charge. The valence-band top is the perfect cell's highest level, moved by r²SCAN's step from its k-point to the true top, and the gap of 2.6 eV is HSE06's by our DFT code."], "caution": "Some of these results are doubtful; see the notes after them.", "structure": {"cell": {"a": 12.85, "b": 12.652, "c": 5.391}, "sites": [["Zn", "2a", 0, 0, 0.1842], ["C", "4c", 0.0343, 0.3807, 0.132], ["C", "4c", 0.0365, 0.4551, 0.9413], ["C", "4c", 0.0817, 0.8233, 0.8363], ["C", "4c", 0.1022, 0.2967, 0.1247], ["C", "4c", 0.109, 0.4448, 0.7505], ["C", "4c", 0.17, 0.0547, 0.5684], ["C", "4c", 0.1766, 0.3604, 0.7536], ["N", "4c", 0.047, 0.8834, 0.9802], ["N", "4c", 0.1107, 0.0511, 0.4029], ["N", "4c", 0.1705, 0.2893, 0.9375], ["H", "4c", 0.0225, 0.6151, 0.2801], ["H", "4c", 0.1033, 0.2334, 0.2596], ["H", "4c", 0.1153, 0.5029, 0.6039], ["H", "4c", 0.217, 0.2228, 0.9279], ["H", "4c", 0.2362, 0.3465, 0.6144], ["S", "4c", 0.1294, 0.7381, 0.6433], ["S", "4c", 0.2468, 0.5581, 0.206]], "relaxed_in": "r²SCAN+rVV10", "starting_structure": "a measured one from the Crystallography Open Database"}, "values": {"host_band_gap_eV": 2.63, "stable_charges": [0], "transition_levels": []}, "ground_state": {"method": "r²SCAN+rVV10", "program": "our DFT code", "energy_above_hull_meV_per_atom": 227, "magnetic_order": "none"}, "notes_on_the_results": {"notes": ["Charges from +2 to −2 were calculated, in a supercell of 140 atoms whose images lie 10.8 Å apart. There, at one mean-value k-point, away from Γ, VASP relaxed eight defect structures with PBEsol, and then, with r²SCAN+rVV10, the best at each charge that the defect held. A relaxation stops, often at its first step in the second functional, once it is predicted to gain under 4 meV more in the first or 8 meV in the second, and that gain is counted. One that runs out of steps may have up to 50 meV left. The size correction (after Kumagai and Oba) uses a static permittivity of 5.1 to 5.4 by axis. Of two sites it is on the one that is lowest at a charge of 0, by 0.17 eV in PBEsol. Its other charges were started only there, and on another site its levels may differ.", "The defect is neutral at every Fermi level, with no level found in the gap. No positive state was found to be stable in the gap. No negative state was found to be stable in the gap.", "Counting from the valence-band top, the study from r²SCAN+rVV10's energies, in the same gap, has no level in the gap.", "At a charge of 0, its nearest C (at first 1.62 Å away) moves about 0.2 Å inwards.", "HSE06 often makes so wide a gap too narrow, by a few tenths of an eV or, in the widest, by over 2 eV, so levels may lie further from one edge or both than is given, and one just inside the true gap may be missed.", "The remaining notes are on the crystal's structure and ground state.", "In our tests on crystals of molecules, so narrow a gap in r²SCAN+rVV10 was typically 25 to 40% narrower than HSE06's, which may itself be too narrow."]}, "run_times": {"this_property": ["Our DFT code, r²SCAN single point, 2 runs (70 atoms): 8 s (12 k-points) and 15 s (40 k-points) on 16 vCPUs (AMD EPYC).", "Our DFT code, r²SCAN single point with band energies, 3 runs (70 atoms): from 13 s (12 k-points, bands at 17 k-points) to 38 s (12 k-points, bands at 52 k-points) on 16 vCPUs (AMD EPYC), summing to 68 s.", "Our DFT code, HSE06 single point with band energies (70 atoms, 8 k-points, bands at 1 k-point): 3.1 min on 32 vCPUs (Intel Xeon).", "Our DFT code, r²SCAN DFPT Γ-point phonons, permittivity and Born charges with their ground state (70 atoms, 24 k-points, further k-points of its own for the field's response): 5.0 min on 16 vCPUs (AMD EPYC).", "pydefect, finite-size charge corrections, 6 runs: 2 to 3 s each on 4 vCPUs (AMD EPYC), summing to 17 s.", "Its runs, timed or not, include those on the perfect crystal, and the semilocal search for the defect's structures."]}}